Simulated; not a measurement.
{"defect": "a vacancy of O", "passivant": "H", "place": "0.6 Å into the amorphous SiO₂ from interface 1, monoclinic HfO₂(001) under amorphous SiO₂", "stack": "monoclinic HfO₂(001) on amorphous SiO₂", "series": ["the passivants of one O vacancy (at O266, a vacancy of O) in a stack of monoclinic HfO₂(001) on amorphous SiO₂, by the passivant", "H at the O vacancy of amorphous SiO₂ in a stack of monoclinic HfO₂(001) on amorphous SiO₂, by its depth at interface 1, monoclinic HfO₂(001) under amorphous SiO₂"], "model": "The clean cell has 267 atoms and is 11.5 × 11.6 Å in the plane. It repeats 13 Å of monoclinic HfO₂ and 14 Å of amorphous SiO₂, with no vacuum. The periodic stack has 13 Å of monoclinic HfO₂(001), at its own lattice, and 14 Å of amorphous SiO₂, with two abrupt interfaces and no hydrogen. The glass was melted and quenched between the crystal's faces, with springs to keep the crystal whole, on the learned potential NEP89, and then annealed on the learned potential PET-MAD, while a restraint kept the layers from polarising along the normal. This one was chosen from 8 that r²SCAN relaxed, by their energies, gaps, built-in fields and odd coordinations. r²SCAN aged it by keeping whichever of 377 local disturbances lowered it, and relaxed its atoms and its period. It is one model of many possible local structures.", "method": "Plane-wave PAW DFT in our DFT code, with waves that fade out about a cutoff of 510 eV and end at 561, the one k-point (¼, ¼, ¼) and 0.01 eV of Gaussian smearing. The meta-GGA r²SCAN and the screened hybrid HSE06 each relaxed all the atoms, at a fixed lattice. The learned potential PET-MAD, which knows no charge, relaxed 40 starts of the bare defect and 46 with the passivant, and proposed their forms. Rough neutral single points, and then the relaxed states' orbitals, suggested which charges could be stable with the Fermi level between about -0.5 and 6.9 eV on HSE06's scale below. No charge past ±4 was tried, nor past ±2 in a cell that differs from the clean one only by an O atom or an added H. r²SCAN relaxed the likeliest forms, and any that were built by rule, with the charge +2, +1, 0, −1 or −2 when bare and +3, +2, +1, 0 or −1 with the passivant. In each charge that the bare defect or the passivated one held, it also relaxed any new form among the lowest two that another learned potential found from those forms and 32 or more distortions. For the bare and the passivated defect that search had two rounds, whose starts and forms are counted together, repeats included. The second had more and other distortions, and handed up to twice as many forms to r²SCAN. HSE06 relaxed the lowest of them, and further starts. Each charge's lowest state was then solved again with a free spin and a search for lower electronic states. A charge counts only if it stays at the defect, and its periodic images are removed by this study's own solution of Komsa and Pasquarello's model for layered dielectrics. The single points are only of the charges that HSE06 holds. So small a cell can't show a shallow level. A layer's band edges are calculated apart, in the same functional on a k-mesh, and lined up by the potential at its inner atoms. They are the bulk material's, and lack a thin layer's confinement, though a monolayer's are those of the lone sheet. A crystal's have r²SCAN's shift from spin–orbit coupling, which nothing else has, and a glass's lie in the tails of its bands. No energy has vibrations or temperature.", "known_errors": "Against 10 measured activation energies of H₂'s reaction with dangling bonds and of the H's loss, with zero-point terms, HSE06 was 0.35 eV off on average (16% of their size). That missed our marks, but beat predicting no change between like cases. The others' mean misses were: HISS 0.36 eV (17%), r²SCAN 0.39 eV (18%). At the Si and Ge of a channel, its barriers counted from H₂ in the gas were on average 0.33 eV too low (21%), and its energies to free an H atom 0.48 eV too high (18%). Some of the measured barriers count from H₂ dissolved in the oxide, which could move that first error by 0.1 eV (6%) either way. Those are all in Si, SiGe, SiC or SiO₂, and no other material's, passivant's or step's energy was checked. r²SCAN's anharmonic X–H stretches were on average 2.6% from 12 measured ones, some of them on free surfaces. That failed our check, as it did no better between like cases than predicting no change. Against 10 measured levels of dangling bonds at Si and SiC under SiO₂, HSE06 was 0.58 eV off on average (28% of the gap). That failed our check, as it did no better between like cases than predicting no change. On Si its +1/0 levels were on average 0.31 eV too low (28%), and its 0/−1 levels 0.13 eV too high (12%). On SiC those of a C adatom over a second-layer C, which may not be the measured centre, were 2.01 eV too high (62%). Against 46 measured levels of main-group defects in bulk crystals, placed in the middle of such stacks' channels, HSE06 gave a value for 43, and was 0.13 eV off on average (7% of the gap). That missed our marks, but beat predicting no change between like cases. Against 24 measured levels of transition metals placed likewise, HSE06 was 0.18 eV off on average (13% of the gap). That passed our check. Against 9 measured levels in insulators, which are less surely assigned, HSE06 gave a value for 7, and was 0.54 eV off on average (8% of the insulator's calculated gap), mostly too low. That missed our marks, but beat predicting no change between like cases. Against 36 measured valence offsets at insulators, HSE06 was 0.73 eV off on average (36% of their size), mostly too low. That missed our marks, but beat predicting no change between like cases. HSE06's isotropic hyperfine couplings were a median of 22% from 9 measured ones. That missed our marks, but beat predicting no change between like cases. This stack's HSE06 barrier for holes from monoclinic HfO₂ into amorphous SiO₂, as a mean over its interfaces, is 0.44 eV (43%) under the median of 2 laboratories' measurements. A 4×4 k-mesh moved r²SCAN's formation energies of seven defects by up to 0.03 eV (about 1%) in a stack on Si that is 12 Å wide, and a Si vacancy's by 0.18 eV (about 5%) in one of 11 Å. The search for forms had one round unless the method says two, and it can miss a lower one, above all in a glass. After one round, a harder search put some charge over 0.1 eV lower in r²SCAN in 18 of 70 random defects, by 0.55 eV on average (19% of those formation energies) and up to 1.3. After two, a third round did so in 8 of 50 others, by 0.47 eV on average (23% of those formation energies) and up to 1.0. A state with fewer than two unpaired electrons had our DFT code's light search for lower electronic states, and its standard one lowered none of 180 such states. In 139 defects, VASP's r²SCAN levels on the same structures differed by 0.02 eV on average (0.8% of the first layer's HSE06 gap). In 73 cases drawn at random, a wider search from another seed found a passivated form over 0.1 eV lower in r²SCAN for 21, by up to 3.44 eV (74% of its binding energy). In 69 cases, VASP's r²SCAN binding energy on the same structures differed by 0.03 eV on average (0.5%).", "notes": ["In HSE06's charge +3 the passivant has left the vacancy's neighbours, and bonds only to O133. That charge's energies and levels are those of the open vacancy with the passivant beside it.", "In HSE06's charge +2 the passivant has left the vacancy's neighbours, and bonds only to O265. That charge's energies and levels are those of the open vacancy with the passivant beside it.", "The lone interstitial: In HSE06's charge +1 it brings the new bond O207–H268. In HSE06's charge −1 it brings the new bond Si167–H268.", "Bare: In charge −1 the atoms ended in different forms in HSE06 and r²SCAN, so part of their difference is one of structure.", "Bare: The defect may have further levels in its own layer's wider gap, since a charge whose orbital lies in the bands of monoclinic HfO₂ can't be kept on it here.", "Bare: At a level outside the gap of monoclinic HfO₂, one of the two charges would in time give its carrier to those bands. It stays at the defect here, since this thin cell's gap is wider or its own atoms hold it.", "With the passivant: In r²SCAN charge +3 lies 0.21 eV lower, by its relaxation alone, once the defect has moved to a site nearby, which isn't counted here.", "With the passivant: In HSE06 these atoms have left their sites in the clean stack, by up to 1.7 Å: in charge +3, Si171. The energies and levels of such a charge include that rearrangement.", "With the passivant: In HSE06's charge +3 the stack has rebonded well beyond the defect, and an atom over 5 Å away has moved by over 1 Å. Its energy and levels include that rearrangement.", "With the passivant: In HSE06's charge −1 the defect's rebonding has left Si157 short of a bond, about 4 Å away and 1.5 Å into the amorphous SiO₂ from interface 1, monoclinic HfO₂(001) under amorphous SiO₂. A carrier on such an atom counts as staying at the defect, but the place given and the model of the images don't follow it there. ", "With the passivant: The defect may have further levels in its own layer's wider gap, since a charge whose orbital lies in the bands of monoclinic HfO₂ can't be kept on it here.", "The interstitial H that some binding energies count from isn't at the named place in every charge. In HSE06 its charge +1 lies 1.3 Å into the amorphous SiO₂."], "conventions": "Edges, levels and orbitals count from each functional's own valence edge of monoclinic HfO₂, where that layer comes nearest to the bare defect, though a lone interstitial inside that layer counts from the edge at its own place. A built-in field makes that edge vary with depth, which moves any energy that changes the charge. A binding energy is what it takes to remove the passivant, and a reaction energy is negative where passivation gives energy off. An energy at an edge or at mid-gap has the Fermi level there in monoclinic HfO₂, and each defect in its lowest held charge. Atoms keep their numbers in the clean stack, added ones follow those, and z runs across the layers. Each near atom is at its periodic image nearest the defect, so a bond may cross the cell's edge. An IAO charge is an atom's charge in our DFT code's intrinsic atomic orbitals.", "band_edges_eV": {"HSE06": {"monoclinic HfO₂": {"valence": 0.0, "conduction": 5.68}, "amorphous SiO₂": {"valence": -0.54, "conduction": 6.93}}, "HISS": {"monoclinic HfO₂": {"valence": 0.0, "conduction": 6.51}, "amorphous SiO₂": {"valence": -0.62, "conduction": 7.92}}, "TASK": {"monoclinic HfO₂": {"valence": 0.0, "conduction": 5.51}, "amorphous SiO₂": {"valence": -0.47, "conduction": 8.03}}, "r²SCAN": {"monoclinic HfO₂": {"valence": 0.0, "conduction": 4.58}, "amorphous SiO₂": {"conduction": 5.92}}, "G₀W₀ from HSE06, in the bulk crystal, on HSE06's scale, with no like correction to the defect's levels": {"known_error": "G₀W₀'s edges aren't shown to be better than the hybrids'. It has no vertex terms or vibrations, its gap of Si is 1.41 eV, or 26% over the 1.12 measured at room temperature, and a start from r²SCAN made seven crystals' gaps 6 to 15% narrower.", "monoclinic HfO₂": {"valence": -0.84, "conduction": 5.76}}}, "binding_energy_eV": {"against a free H atom": {"with both in charge +2": {"HSE06": 0.48, "HISS": 0.38, "r²SCAN": 0.53}, "with both in charge +1": {"HSE06": 3.58, "HISS": 3.71, "r²SCAN": 3.72}, "with both in charge 0": {"HSE06": 1.85, "HISS": 1.88, "r²SCAN": 2.05}, "with both in charge −1": {"HSE06": 2.91, "HISS": 2.8, "r²SCAN": 3.04}, "at the valence edge": {"HSE06": 4.66, "HISS": 5.2, "r²SCAN": 4.01}, "at mid-gap": {"r²SCAN": 1.95}, "at the conduction edge": {"HSE06": 2.91, "HISS": 2.8, "r²SCAN": 2.88}}, "against interstitial H, as found at one place 3.2 Å into the amorphous SiO₂": {"at mid-gap, where HSE06 gives that the charge +1": {"r²SCAN": -0.99}, "at the conduction edge, where HSE06 gives that the charge −1": {"HSE06": 0.69, "r²SCAN": 0.83}}}, "reaction_energy_at_mid-gap_eV": {"exchanging atoms with H₂ molecules": {"r²SCAN": 0.38}}, "effect on the gap of monoclinic HfO₂": {"bare, it has a deep level in the gap; with the passivant, it has a deep level in the gap, but in charge +3 the passivant has left the vacancy": ["HSE06", "HISS", "TASK", "r²SCAN"]}, "lowest_held_charges_as_the_Fermi_level_rises_through_that_gap": {"bare": {"HSE06": ["+2", "0", "−1"], "HISS": ["+2", "0", "−1"], "TASK": ["+2", "0", "−1"], "r²SCAN": ["+2", "0"]}, "passivated": {"HSE06": ["+3", "+1", "−1"], "HISS": ["+3", "+1", "−1"], "TASK": ["+3", "+1", "−1"], "r²SCAN": ["+3", "+1", "−1"]}}, "charge_transition_levels_eV": {"bare": {"+2/+1, which are never the lowest together in HSE06": {"HSE06": 4.87, "HISS": 5.56, "TASK": 4.56, "r²SCAN": 4.06}, "+2/0": {"HSE06": 4.13, "HISS": 4.78, "TASK": 3.74, "r²SCAN": 3.35}, "+1/0, which are never the lowest together in HSE06": {"HSE06": 3.39, "HISS": 4.01, "TASK": 2.92, "r²SCAN": 2.63}, "0/−1": {"HSE06": 5.54, "HISS": 6.17, "TASK": 4.99, "r²SCAN": 4.74}, "−1/−2": {"HSE06": 5.95, "HISS": 6.9, "TASK": 5.88, "r²SCAN": 5.08}}, "passivated": {"+3/+2, which are never the lowest together in HSE06": {"HSE06": 4.18, "HISS": 4.82, "TASK": 3.78, "r²SCAN": 3.48}, "+3/+1": {"HSE06": 2.97, "HISS": 3.52, "TASK": 2.49, "r²SCAN": 2.18}, "+2/+1, which are never the lowest together in HSE06": {"HSE06": 1.76, "HISS": 2.23, "TASK": 1.2, "r²SCAN": 0.87}, "+1/0, which are never the lowest together in HSE06": {"HSE06": 5.12, "HISS": 5.84, "TASK": 4.78, "r²SCAN": 4.3}, "+1/−1": {"HSE06": 4.8, "HISS": 5.54, "TASK": 4.54, "r²SCAN": 4.02}, "0/−1, which are never the lowest together in HSE06": {"HSE06": 4.48, "HISS": 5.25, "TASK": 4.29, "r²SCAN": 3.75}}}, "agreement_of_the_functionals": {"spread_of_the_binding_energy_at_mid-gap": "0.13 eV, or 7% of HSE06's binding energy", "all_give_the_reaction_with_the_elements_one_sign": true}, "bare_at_mid-gap_in_HSE06": [{"charge": "+2", "net_spin_moment_mu_B": 0, "atoms": [{"atom": "Si166", "bonds_angstrom": {"O265": 1.613, "O260": 1.622, "O245": 1.633, "O138": 1.652}, "bond_angles_degrees": [94.6, 99.0, 101.4, 109.1, 119.2, 129.1], "iao_charge": 1.76, "iao_charge_in_the_clean_stack": 1.76}, {"atom": "Hf50", "bonds_angstrom": {"O130": 1.987, "O111": 2.028, "O104": 2.117, "O135": 2.12, "O133": 2.19, "O255": 2.238}, "iao_charge": 1.63, "iao_charge_in_the_clean_stack": 1.61}], "distances_across_the_defect_angstrom": {"Si166–Hf50": 4.31}, "new_bonds_angstrom": {"Si166–O245": 1.63}, "largest_move_of_a_host_atom_angstrom": {"within 5 Å": 1.0, "beyond": 0.42}, "localised_orbitals": [{"eV": 5.43, "spin": "both", "filling": 0.0, "share_on_the_near_atoms": 0.51, "largest_shares": {"Hf50": 0.24, "Hf43": 0.12, "Hf41": 0.05}}], "included_correction_for_periodic_images_eV": 0.28}], "passivated_in_HSE06": [{"charge": "+3", "net_spin_moment_mu_B": 0, "atoms": [{"atom": "H268", "bonds_angstrom": {"O133": 1.001}, "iao_charge": 0.41}, {"atom": "Hf43", "bonds_angstrom": {"O253": 1.955, "O129": 1.996, "O93": 2.047, "O111": 2.142, "O108": 2.272, "O141": 2.272}, "iao_charge": 1.56, "iao_charge_in_the_clean_stack": 1.63}, {"atom": "O133", "bonds_angstrom": {"H268": 1.001, "Si157": 1.649, "Hf50": 2.21}, "bond_angles_degrees": [103.0, 122.8, 133.9], "iao_charge": -0.78, "iao_charge_in_the_clean_stack": -0.87}, {"atom": "Hf48", "bonds_angstrom": {"O253": 1.996, "O121": 2.021, "O116": 2.092, "O145": 2.145, "O109": 2.226, "O233": 2.24}, "iao_charge": 1.62, "iao_charge_in_the_clean_stack": 1.55}, {"atom": "O248", "bonds_angstrom": {"Si171": 1.639, "Si189": 1.666}, "bond_angles_degrees": [129.4], "iao_charge": -0.91, "iao_charge_in_the_clean_stack": -0.88}, {"atom": "Si161", "bonds_angstrom": {"O149": 1.609, "O211": 1.613, "O146": 1.624, "O249": 1.631}, "bond_angles_degrees": [98.1, 102.9, 108.6, 111.7, 113.9, 119.5], "iao_charge": 1.75, "iao_charge_in_the_clean_stack": 1.78}, {"atom": "O267", "bonds_angstrom": {"Si171": 1.631, "Si178": 1.669}, "bond_angles_degrees": [128.1], "iao_charge": -0.9, "iao_charge_in_the_clean_stack": -0.92}, {"atom": "Si171", "bonds_angstrom": {"O142": 1.617, "O267": 1.631, "O248": 1.639, "O135": 1.645}, "bond_angles_degrees": [103.9, 105.3, 106.5, 108.8, 113.5, 118.1], "iao_charge": 1.79, "iao_charge_in_the_clean_stack": 1.77}], "new_bonds_angstrom": {"Hf46–O94": 2.71, "O133–H268": 1.0, "Si161–O249": 1.63, "Si166–O245": 1.63, "Si171–O267": 1.63}, "broken_bonds_angstrom": {"Hf43–O133": 3.21, "Hf48–O248": 2.86, "Si161–O267": 3.11, "Si171–O253": 3.52}, "largest_move_of_a_host_atom_angstrom": {"within 5 Å": 1.7, "beyond": 1.01}, "included_correction_for_periodic_images_eV": 0.68, "near_atoms_angstrom": {"Hf50": [1.23, -0.44, -1.62], "O255": [0.83, 1.77, -0.92], "O133": [2.27, 0.29, 0.19], "O260": [-1.29, 0.67, 1.84], "O130": [-0.61, -0.9, -2.1], "Si166": [-2.06, 1.32, 0.58], "O265": [-2.66, 0.33, -0.54], "Si157": [2.09, 1.92, 0.1], "H268": [2.77, 0.81], "O138": [-1.56, 2.48, -0.5], "O135": [1.85, -2.28, -0.56], "O194": [1.83, 2.62, 1.53], "Hf41": [-2.73, -1.13, -1.97], "O111": [2.39, 0.7, -2.88], "O142": [3.17, -1.59, 1.53], "Si160": [-1.38, 0.98, 3.5], "Hf45": [-0.29, 3.39, -1.97], "Si171": [2.64, -2.9, 0.74], "O141": [3.43, 2.5, -0.65], "O149": [0.12, -4.35, -0.62], "O267": [1.84, -3.95, 1.7], "O145": [-4.35, -1.66, -0.55], "O253": [4.48, -0.76, -1.36], "O146": [1.03, 4.76, 0.48], "Hf43": [4.36, 1.04, -2.12], "O249": [-1.03, 5.15, -0.97], "O248": [3.98, -3.67, 0.22], "O121": [3.85, -3.28, -2.47], "O116": [-4.55, -1.46, -3.09], "Si161": [-0.25, -5.69, 0.18], "O211": [-1.17, -5.43, 1.48], "O129": [-5.14, 1.38, -2.28], "O108": [3.95, 2.96, -3.26], "O93": [4.66, 0.19, -3.96], "Hf48": [5.54, -2.39, -1.81], "Si178": [2.46, -5.21, 2.58], "O233": [-4.89, -4.06, -0.74], "Si189": [4.62, -5.13, 0.71], "O109": [-5.35, -3.9, -3.34]}}, {"charge": "+2", "net_spin_moment_mu_B": 1, "atoms": [{"atom": "H268", "bonds_angstrom": {"O265": 0.965}, "iao_charge": 0.43}, {"atom": "Hf41", "bonds_angstrom": {"O130": 2.091, "O94": 2.131, "O145": 2.163, "O105": 2.187, "O116": 2.216, "O265": 2.272, "O227": 2.489}, "iao_charge": 1.43, "iao_charge_in_the_clean_stack": 1.59}, {"atom": "Hf47", "bonds_angstrom": {"O241": 1.957, "O129": 2.053, "O117": 2.053, "O138": 2.139, "O105": 2.252}, "iao_charge": 1.44, "iao_charge_in_the_clean_stack": 1.64}, {"atom": "O245", "bonds_angstrom": {"Si166": 1.631, "Si155": 1.649}, "bond_angles_degrees": [119.7], "iao_charge": -0.91, "iao_charge_in_the_clean_stack": -0.86}, {"atom": "O265", "bonds_angstrom": {"H268": 0.965, "Si166": 1.664, "Hf41": 2.272}, "bond_angles_degrees": [114.7, 120.9, 124.3], "iao_charge": -0.77, "iao_charge_in_the_clean_stack": -0.84}], "new_bonds_angstrom": {"Si166–O245": 1.63, "O265–H268": 0.97}, "broken_bonds_angstrom": {"Hf47–O245": 2.99, "Hf47–O265": 3.62}, "largest_move_of_a_host_atom_angstrom": {"within 5 Å": 1.08, "beyond": 0.43}, "hirshfeld_spins": {"Hf41": 0.36, "Hf47": 0.31}, "hyperfine_couplings_MHz": [{"atom": "Hf41", "isotope": "Hf-177", "isotropic": 145.9, "principal_values": [128.1, 143.0, 166.5]}, {"atom": "Hf47", "isotope": "Hf-177", "isotropic": 110.6, "principal_values": [97.3, 98.7, 135.9]}, {"atom": "O265", "isotope": "O-17", "isotropic": -30.0, "principal_values": [-32.6, -28.9, -28.6]}, {"atom": "H268", "isotope": "H-1", "isotropic": 28.9, "principal_values": [27.1, 27.3, 32.4]}], "localised_orbitals": [{"eV": 3.02, "spin": "up", "filling": 1.0, "share_on_the_near_atoms": 0.51, "largest_shares": {"Hf41": 0.28, "Hf47": 0.25, "O105": 0.07, "O265": 0.06}}], "included_correction_for_periodic_images_eV": 0.33}, {"charge": "+1", "net_spin_moment_mu_B": 0, "atoms": [{"atom": "H268", "bonds_angstrom": {"Si166": 1.514, "Hf50": 2.122}, "bond_angles_degrees": [135.4], "iao_charge": -0.24}], "new_bonds_angstrom": {"Hf50–H268": 2.12, "Si166–H268": 1.51}, "largest_move_of_a_host_atom_angstrom": {"within 5 Å": 0.21, "beyond": 0.06}, "included_correction_for_periodic_images_eV": 0.07}, {"charge": "0", "net_spin_moment_mu_B": 1, "atoms": [{"atom": "H268", "bonds_angstrom": {"Si166": 1.507, "Hf50": 2.129}, "bond_angles_degrees": [134.4], "iao_charge": -0.23}, {"atom": "Hf50", "bonds_angstrom": {"O111": 2.057, "O130": 2.105, "H268": 2.129, "O135": 2.184, "O104": 2.19, "O133": 2.2, "O255": 2.333}, "iao_charge": 1.37, "iao_charge_in_the_clean_stack": 1.61}, {"atom": "Hf43", "bonds_angstrom": {"O93": 2.079, "O129": 2.082, "O111": 2.162, "O133": 2.252, "O253": 2.255, "O108": 2.369, "O141": 2.375}, "iao_charge": 1.48, "iao_charge_in_the_clean_stack": 1.63}], "new_bonds_angstrom": {"Hf50–H268": 2.13, "Si166–H268": 1.51}, "largest_move_of_a_host_atom_angstrom": {"within 5 Å": 0.27, "beyond": 0.09}, "hirshfeld_spins": {"Hf50": 0.36, "Hf43": 0.3}, "hyperfine_couplings_MHz": [{"atom": "Hf43", "isotope": "Hf-177", "isotropic": -38.1, "principal_values": [-48.6, -40.3, -25.2]}, {"atom": "Hf50", "isotope": "Hf-177", "isotropic": -27.4, "principal_values": [-39.0, -31.0, -12.1]}, {"atom": "O111", "isotope": "O-17", "isotropic": -0.1, "principal_values": [-12.4, 5.1, 7.0]}, {"atom": "O253", "isotope": "O-17", "isotropic": -2.5, "principal_values": [-9.2, 0.5, 1.0]}], "localised_orbitals": [{"eV": 4.44, "spin": "up", "filling": 1.0, "share_on_the_near_atoms": 0.52, "largest_shares": {"Hf50": 0.29, "Hf43": 0.24, "O111": 0.09, "O253": 0.05}}], "included_correction_for_periodic_images_eV": 0.0}, {"charge": "−1", "net_spin_moment_mu_B": 0, "atoms": [{"atom": "H268", "bonds_angstrom": {"Si166": 1.66, "Hf50": 2.014}, "bond_angles_degrees": [105.1], "iao_charge": -0.25}, {"atom": "Si157", "bonds_angstrom": {"O194": 1.686, "O141": 1.75, "O133": 1.975}, "bond_angles_degrees": [83.9, 97.3, 102.9], "iao_charge": 0.85, "iao_charge_in_the_clean_stack": 1.75}, {"atom": "O255", "bonds_angstrom": {"Si166": 1.735, "Hf50": 2.02, "Hf45": 2.154}, "bond_angles_degrees": [102.0, 107.1, 142.3], "iao_charge": -0.79, "iao_charge_in_the_clean_stack": -0.87}, {"atom": "Si171", "bonds_angstrom": {"O142": 1.562, "O135": 1.633, "O253": 1.633, "O133": 1.672}, "bond_angles_degrees": [94.6, 98.0, 109.4, 112.7, 116.5, 120.3], "iao_charge": 1.75, "iao_charge_in_the_clean_stack": 1.77}, {"atom": "O248", "bonds_angstrom": {"Si189": 1.62, "Hf48": 2.081}, "bond_angles_degrees": [124.4], "iao_charge": -0.9, "iao_charge_in_the_clean_stack": -0.88}], "new_bonds_angstrom": {"Hf50–H268": 2.01, "O133–Si171": 1.67, "Si166–O255": 1.74, "Si166–H268": 1.66}, "broken_bonds_angstrom": {"Si157–O255": 3.76, "Si171–O248": 2.59}, "largest_move_of_a_host_atom_angstrom": {"within 5 Å": 1.41, "beyond": 0.34}, "localised_orbitals": [{"eV": 0.6, "spin": "both", "filling": 1.0, "share_on_the_near_atoms": 0.81, "largest_shares": {"H268": 0.37, "O260": 0.14, "O255": 0.1}}], "included_correction_for_periodic_images_eV": 0.08}], "hydrogen's_vibrations_in_r²SCAN": {"charge": "+3", "stretches_with_only_that_bond's_atoms_moving_per_cm": [{"bond": "O133–H268", "length_angstrom": 1.006, "with_H": {"harmonic": 2899, "anharmonic_fundamental": 2486}, "with_D": {"harmonic": 2110, "anharmonic_fundamental": 1893}}], "harmonic_modes_of_its_H_with_all_other_atoms_held_per_cm": [784, 1131, 2814], "their_zero_point_energy_eV": {"H": 0.293, "D": 0.207}}, "higher_forms_with_the_passivant": {"charge +3": {"HSE06": [{"eV_higher": 0.06, "net_spin_moment_mu_B": 0, "new_bonds_angstrom": {"O133–H268": 0.99, "Si166–O245": 1.63}, "broken_bonds_angstrom": {"Hf43–O133": 3.39}}], "r²SCAN": [{"eV_higher": 0.14, "net_spin_moment_mu_B": 0, "new_bonds_angstrom": {"O133–H268": 0.99, "Si166–O245": 1.64}, "broken_bonds_angstrom": {"Hf43–O133": 3.4}}, {"eV_higher": 0.19, "net_spin_moment_mu_B": 0, "new_bonds_angstrom": {"Si166–O245": 1.63, "O265–H268": 0.97}, "broken_bonds_angstrom": {"Hf47–O245": 2.94, "Hf47–O265": 3.61}}, {"eV_higher": 0.3, "net_spin_moment_mu_B": 0, "new_bonds_angstrom": {"O138–H268": 0.99, "Si166–O245": 1.64}, "broken_bonds_angstrom": {"Hf45–O138": 2.95, "Hf47–O138": 2.88}}, {"eV_higher": 0.39, "net_spin_moment_mu_B": 0, "new_bonds_angstrom": {"O130–H268": 0.98, "Si166–O245": 1.63}, "broken_bonds_angstrom": {"Hf40–O130": 3.06}}, {"eV_higher": 0.53, "net_spin_moment_mu_B": 0, "new_bonds_angstrom": {"O130–H268": 0.98, "Si166–O245": 1.62}, "broken_bonds_angstrom": {"Hf40–O130": 3.15}}, {"eV_higher": 0.61, "net_spin_moment_mu_B": 0, "new_bonds_angstrom": {"O124–Si157": 1.71, "Si166–O245": 1.62, "O255–H268": 0.97}, "broken_bonds_angstrom": {"Hf39–O124": 2.86, "Hf47–O245": 2.87}}]}, "charge +2": {"r²SCAN": [{"eV_higher": 0.3, "net_spin_moment_mu_B": 1, "new_bonds_angstrom": {"Hf50–H268": 2.38, "Si166–O245": 1.64}}, {"eV_higher": 0.5, "net_spin_moment_mu_B": 1, "new_bonds_angstrom": {"O138–H268": 0.98, "Si166–O245": 1.65}, "broken_bonds_angstrom": {"Hf45–O138": 3.12, "Hf47–O138": 3.16}}]}, "charge +1": {"HSE06": [{"eV_higher": 0.03, "net_spin_moment_mu_B": 0, "new_bonds_angstrom": {"Hf50–H268": 2.2, "Si166–O245": 1.8, "Si166–H268": 1.63}}], "r²SCAN": [{"eV_higher": 0.08, "net_spin_moment_mu_B": 0, "new_bonds_angstrom": {"Hf50–H268": 2.19, "Si166–H268": 1.63}}, {"eV_higher": 1.23, "net_spin_moment_mu_B": 0, "new_bonds_angstrom": {"O265–H268": 0.97}, "broken_bonds_angstrom": {"Hf47–O265": 3.04}}, {"eV_higher": 1.4, "net_spin_moment_mu_B": 0, "new_bonds_angstrom": {"O138–H268": 0.97}}, {"eV_higher": 2.18, "net_spin_moment_mu_B": 0, "new_bonds_angstrom": {"Hf45–H268": 2.22, "O124–H268": 1.02}}, {"eV_higher": 2.44, "net_spin_moment_mu_B": 0, "new_bonds_angstrom": {"O130–H268": 0.97}}]}, "charge 0": {"r²SCAN": [{"eV_higher": 0.05, "net_spin_moment_mu_B": 1, "new_bonds_angstrom": {"Hf50–H268": 1.99, "Si166–H268": 1.55}}, {"eV_higher": 0.29, "net_spin_moment_mu_B": 1, "new_bonds_angstrom": {"Hf50–H268": 2.02, "Si166–O255": 1.73, "Si166–H268": 1.67}, "broken_bonds_angstrom": {"Si157–O255": 3.42}}, {"eV_higher": 1.44, "net_spin_moment_mu_B": 1, "new_bonds_angstrom": {"O138–H268": 0.97}}, {"eV_higher": 2.06, "net_spin_moment_mu_B": 1, "new_bonds_angstrom": {"O130–H268": 0.97}}, {"eV_higher": 2.25, "net_spin_moment_mu_B": 1, "new_bonds_angstrom": {"Hf45–H268": 2.21, "O124–H268": 1.02}}]}, "charge −1": {"HSE06": [{"eV_higher": 0.18, "net_spin_moment_mu_B": 0, "new_bonds_angstrom": {"Hf50–H268": 2.03, "Si166–O255": 1.73, "Si166–H268": 1.66}, "broken_bonds_angstrom": {"Si157–O255": 3.66}}], "r²SCAN": [{"eV_higher": 0.15, "net_spin_moment_mu_B": 0, "new_bonds_angstrom": {"Hf50–H268": 2.02, "Si166–O255": 1.73, "Si166–H268": 1.66}, "broken_bonds_angstrom": {"Si157–O255": 3.67}}, {"eV_higher": 0.33, "net_spin_moment_mu_B": 0}, {"eV_higher": 0.9, "net_spin_moment_mu_B": 0, "new_bonds_angstrom": {"Hf50–H268": 2.17, "Si166–H268": 1.5}}, {"eV_higher": 3.16, "net_spin_moment_mu_B": 0, "new_bonds_angstrom": {"O130–H268": 0.97}}, {"eV_higher": 3.36, "net_spin_moment_mu_B": 0, "new_bonds_angstrom": {"O133–H268": 0.99}, "broken_bonds_angstrom": {"Hf50–O255": 3.01}}]}}, "run_times": ["r²SCAN relaxation in our DFT code, 97 runs (266 to 268 atoms): 128 to 1,874 s each on 16 vCPUs (AMD EPYC, AMD EPYC 9755, Intel Xeon, Intel Xeon 6975P-C, Intel Xeon Platinum 8488C).", "search of the defect's forms with the learned potential PET-MAD, 6 runs (266 to 268 atoms): 242 to 589 s each on 16 vCPUs (AMD EPYC).", "r²SCAN single point with a search for lower states in our DFT code, 19 runs (266 to 268 atoms): 174 to 763 s each on 32 vCPUs (AMD EPYC, AMD EPYC 9755, Intel Xeon).", "r²SCAN rough single points on the proposed forms in our DFT code, 12 runs (266 to 268 atoms): 51 to 399 s each on 16 vCPUs (AMD EPYC, Intel Xeon).", "relaxations with a learned potential, and not DFT, 27 runs (266 to 268 atoms): 4 to 27 s each on one shared H100.", "HSE06 relaxation in our DFT code, 17 runs (266 to 267 atoms): 391 to 1,866 s each on 32 vCPUs (AMD EPYC, Intel Xeon).", "HSE06 single point with a search for lower states in our DFT code, 2 runs (267 to 268 atoms): 55 to 61 s each on one H200.", "HSE06 single point with a search for lower states in our DFT code, 10 runs (266 to 267 atoms): 1,570 to 4,867 s each on 32 vCPUs (AMD EPYC, AMD EPYC 9755, Intel Xeon).", "HISS single point with a search for lower states in our DFT code, 5 runs (266 atoms): 1,480 to 3,909 s each on 32 vCPUs (AMD EPYC, AMD EPYC 9755, Intel Xeon).", "HISS single point with a search for lower states in our DFT code (267 atoms): 89 s on one H200.", "TASK single point with a search for lower states in our DFT code, 5 runs (266 atoms): 205 to 548 s each on 32 vCPUs (AMD EPYC, AMD EPYC 9755, Intel Xeon).", "TASK single point with a search for lower states in our DFT code (267 atoms): 20 s on one H200.", "HISS single point with a search for lower states in our DFT code, 5 runs (267 atoms): 77 to 85 s each on one H100.", "TASK single point with a search for lower states in our DFT code, 5 runs (267 atoms): 19 to 30 s each on one H100.", "r²SCAN relaxation in our DFT code (267 atoms): 30 s on one H100.", "r²SCAN displacements of hydrogen in our DFT code (267 atoms): 1,271 s on 16 vCPUs (Intel Xeon).", "HSE06 relaxation in our DFT code, 2 runs (268 atoms): 20 to 45 s each on one H200.", "HSE06 relaxation in our DFT code (268 atoms): 23 s on one H100.", "HSE06 single point with a search for lower states in our DFT code, 2 runs (268 atoms): 67 to 69 s each on one H100."]}